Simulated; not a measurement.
{"molecule": "GaEt2Cl", "what": "The cross section and rate for the ionisation of chlorodiethylgallium by electrons, with its polarisability, in the gas", "formula": "C4H10ClGa", "ligands": {"Et": "ethyl"}, "about": "Each species is calculated as one molecule in vacuum, in its lowest form found. Molecules are chosen to fill series, and some have never been made.", "series": ["The ions of MEt2Cl, in the gas", "The ions of GaClX2, in the gas", "The ions of GaEt2X, in the gas", "The ions of GaEtₙCl, in the gas", "The ions of GaEt₃₋ₙClₙ, in the gas"], "method": {"structure": "The lowest form found of the neutral, a singlet, from starts that the learned potential OrbMol-v2 proposed. It was relaxed in ωB97X-D3(BJ), in PySCF.", "cross_section": "The binary-encounter-Bethe (BEB) model of Kim and Rudd (Phys. Rev. A 50, 3954), a formula with no fitted constant, on the binding and kinetic energies of Hartree–Fock orbitals from PySCF 2.15.1. Those are in def2-TZVP. The level with the largest share (99%) of the orbital that ωB97X-D3(BJ)'s ion lacks is moved to ωB97M-V's vertical ionisation energy, as is any that lies above that, and the others keep Hartree–Fock's energies, which are often too deep. The rates depend strongly on those levels, so they're rougher than the peak. It's the total over all the ions that a collision gives, but leaves out excitation followed by autoionisation. Orbitals of like energies are listed together. Atoms beyond Ne have that basis uncontracted, and SBKJC core potentials, after Huo and Kim (Chem. Phys. Lett. 319, 576). Ionisation from those cores is left out.", "on_G₀W₀'s_levels": "The same sum, on ωB97X-D3(BJ)'s orbitals in that basis, with their binding energies from PySCF's G₀W₀ (density-fitted, by analytic continuation), and with no level moved. Each estimates a band of the photoelectron spectrum, without spin–orbit coupling, though beyond about 20 eV a real band often breaks up into satellites. Levels that DFT puts deeper than 40 eV only keep DFT's energies, and are marked so. A level's make-up is Löwdin's, in the free atoms' orbitals.", "dipole_and_polarisability": "ωB97M-V without its VV10 term, in PySCF, with all electrons in x2c-TZVPPall and diffuse functions. The polarisability is the electronic part alone, from the dipole in small static fields."}, "checks_against_measurements": ["On 13 measured peak cross sections of main-group molecules (etchants, CO2 and halides of Si, Ga, Ge and Sn), BEB on Hartree–Fock's levels is off by a mean of 1.54 Å² (20.6%), and it misses the limits that were set beforehand (20% in values, 50% in their differences, and 85% of those with the right sign). Its mean signed error is -9.8%, and its largest is 3.71 Å². Its differences between related molecules are 38% off, and 10 of the 11 that are clearly not zero have the right sign. On those 13, BEB on G₀W₀'s levels is off by 22.7%, and misses the limits too. On 7 more (alcohols, oxides of nitrogen and C2H2), which are too few to judge, the two are off by 12.5% and 20.6%, or 16.1% and 19.5% with a rough value for SiMe4.", "The rates, and the cross sections away from the peak, aren't checked.", "On 240 measured photoelectron bands up to 20 eV, of 50 small closed-shell molecules with no metal (matched in order), G₀W₀ is off by a mean of 0.24 eV (1.6%) and at most 1.0 eV, which passes the limit of 3% that was set beforehand. On 58 measured first bands of closed shells, many with heavy atoms, G₀W₀ is off by a mean of 0.15 eV (1.3%) and at most 0.5 eV, which passes the limit of 3% that was set beforehand. Radicals' aren't checked.", "On 16 measured polarisabilities (of hydrides, halides, three metallocenes and OsO4), ωB97M-V is off by a mean of 0.31 Å³ (3.6%), which passes the limit of 6% that was set beforehand, as do its trends. It had no case like this one, so this counts as unchecked."], "vertical_ionisation_energy_eV": {"ωB97M-V": 9.45, "PBE0-D3(BJ)": 9.14, "r²SCAN-D4": 8.93, "B2GP-PLYP-D3(BJ)": 9.38, "CCSD(T)": 9.55}, "Hartree–Fock_orbitals_[binding_eV,kinetic_eV,electrons]": [[10.2, 35.5, 2, "moved to the ionisation energy"], [11.6, 32.0, 2], [12.0, 23.6, 4], [13.3, 27.9, 4], [13.9, 32.3, 2], [14.1, 27.5, 2], [14.4, 30.9, 2], [15.7, 24.7, 2], [16.3, 24.1, 6], [22.7, 35.0, 4], [27.4, 41.3, 2], [27.5, 36.9, 2], [28.4, 29.9, 2], [32.1, 345.2, 10], [123.3, 166.7, 6], [179.2, 88.6, 2], [305.3, 435.9, 8]], "BEB_cross_section_Å²": {"10 eV": 0.0767, "12 eV": 0.415, "15 eV": 2.09, "20 eV": 6.04, "30 eV": 11.6, "50 eV": 16.2, "70 eV": 17.1, "100 eV": 16.7, "200 eV": 13.2, "500 eV": 7.88, "1000 eV": 4.84}, "its_peak": {"eV": 74, "Å²": 17.2}, "BEB_rate_coefficient_for_Maxwellian_electrons_m³_per_s": {"kT = 2 eV": {"value": 3.4e-16, "with_the_methods'_highest_and_lowest_ionisation_energies": [3.3e-16, 4e-16]}, "kT = 3 eV": {"value": 3e-15, "with_the_methods'_highest_and_lowest_ionisation_energies": [2.9e-15, 3.3e-15]}, "kT = 5 eV": {"value": 2.1e-14, "with_the_methods'_highest_and_lowest_ionisation_energies": [2.1e-14, 2.2e-14]}, "kT = 10 eV": {"value": 1.2e-13, "with_the_methods'_highest_and_lowest_ionisation_energies": [1.1e-13, 1.2e-13]}}, "on_G₀W₀'s_levels": {"G₀W₀_levels_[binding_eV,kinetic_eV,electrons,make-up]": [[9.7, 37.6, 2, "62% C 2p"], [11.0, 34.1, 2, "41% Cl 3p, 33% C 2p"], [11.3, 24.4, 4, "88% Cl 3p"], [12.7, 28.7, 4, "52% C 2p, 46% H 1s"], [13.1, 33.3, 2, "76% C 2p, 21% H 1s"], [13.3, 28.4, 2, "47% C 2p, 24% H 1s"], [13.5, 32.2, 2, "66% C 2p"], [14.8, 25.2, 2, "66% C 2p, 26% H 1s"], [15.3, 25.0, 6, "59% C 2p, 24% H 1s"], [20.1, 40.3, 2, "38% C 2s, 37% H 1s"], [20.4, 35.8, 2, "37% C 2s, 34% H 1s"], [23.8, 85.4, 2, "41% C 2s, 20% H 1s"], [24.0, 52.2, 2, "55% C 2s, 26% H 1s"], [24.2, 109.1, 2, "45% Cl 3s, 25% Ga 3d"], [26.2, 248.6, 2, "71% Ga 3d, 24% Cl 3s"], [26.2, 335.5, 8, "95% Ga 3d"], [105.4, 165.6, 6, "100% Ga 3p", "DFT's"], [156.2, 87.9, 2, "99% Ga 3s", "DFT's"], [279.4, 435.5, 8, "99% C 1s", "DFT's"]], "BEB_cross_section_Å²": {"10 eV": 0.04, "12 eV": 0.572, "15 eV": 2.66, "20 eV": 7.12, "30 eV": 13.2, "50 eV": 17.9, "70 eV": 18.7, "100 eV": 18.1, "200 eV": 14.4, "500 eV": 8.6, "1000 eV": 5.3}, "its_peak": {"eV": 72, "Å²": 18.7}, "BEB_rate_coefficient_for_Maxwellian_electrons_m³_per_s": {"kT = 2 eV": 4.1e-16, "kT = 3 eV": 3.6e-15, "kT = 5 eV": 2.5e-14, "kT = 10 eV": 1.3e-13}, "agreement": "Its first level, at 9.68 eV, is 2% above ωB97M-V's vertical ionisation energy. Its peak is 9% above that on Hartree–Fock's levels, and its rate at kT = 3 eV is 21% above theirs."}, "in_ωB97M-V": {"dipole_moment_D": 2.87, "mean_polarisability_Å³": 13.9}, "atoms_in_ωB97X-D3(BJ)_Å": "Ga 0.000 0.000 0.000; C -0.487 -2.614 1.282; C -0.722 -1.110 1.446; H -0.909 -3.188 2.124; H -0.945 -2.995 0.355; H 0.586 -2.850 1.219; H -1.800 -0.883 1.528; H -0.281 -0.741 2.389; C 0.741 2.430 -1.503; C -0.093 1.932 -0.318; H 0.639 3.518 -1.646; H 0.441 1.938 -2.441; H 1.811 2.211 -1.363; H -1.161 2.184 -0.457; H 0.201 2.439 0.617; Cl 1.091 -1.104 -1.518", "run_times": ["ωB97X-D3(BJ) relaxations of a neutral species, with its vibrations, and its single points in four functionals and with spin–orbit coupling, and its ions at that structure, its Hartree–Fock orbitals and its dipole in small fields, in PySCF (16 atoms): 584 s on 8 vCPUs (AMD EPYC).", "ωB97X-D3(BJ) single points of a neutral and its cation, with the neutral's Hartree–Fock orbitals and G0W0 levels, in PySCF (16 atoms): 149 s on 4 vCPUs (AMD EPYC)."]}